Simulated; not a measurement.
{"formula": "Sr2Zr7O16", "space_group": "R-3", "property": "point defect", "of": {"defect": "interstitial O"}, "method": {"name": "r²SCAN supercell at one k-point, searched from several starting structures in PBEsol, relaxed in VASP, given its energies by single points in our DFT code, corrected for its size, and set against HSE06's band edges", "program": "VASP 6.6.1 for the supercells' structures, with our DFT code for their energies, our DFT code for the band edges and the permittivity, and pydefect 0.10.1 for the correction", "known_error": "This sort of defect wasn't checked systematically, but donors' levels deeper than 0.1 eV were 0.4 eV from measured ones on average, and anion vacancies' 0.6 eV; formation energies were 0.5 eV off for Schottky and Frenkel pairs, nearly all in halides, and a like calculation of neutral oxygen vacancies was 0.8 eV off. All those tests but the oxygen vacancies' had VASP's energies for the supercells, and not our DFT code's. The cells weren't relaxed again in our DFT code, which would usually change the energies only slightly."}, "notes": ["Charges from +2 to −2 were calculated, in a supercell of 75 atoms whose images lie 9.7 Å apart. There, at one mean-value k-point, away from Γ, VASP relaxed 18 defect structures with PBEsol, and then, with r²SCAN, the best at each charge that the defect held. A relaxation stops, often at its first step in the second functional, once it is predicted to gain under 4 meV more in the first or 8 meV in the second, and that gain is counted. One that runs out of steps may have up to 50 meV left. The size correction (after Kumagai and Oba) uses a static permittivity of 20 to 22 by axis.", "The remaining notes are on the crystal's structure and ground state.", "The gap in r²SCAN is typically 20 to 30% too narrow, by our tests."], "structure": {"cell": {"a": 6.417, "c": 26.833}, "sites": [["Sr", "6c", 0, 0, 0.3335], ["Zr", "3a", 0, 0, 0], ["Zr", "18f", 0.0015, 0.3715, 0.885], ["O", "6c", 0, 0, 0.2367], ["O", "6c", 0, 0, 0.4283], ["O", "18f", 0.0057, 0.2802, 0.9577], ["O", "18f", 0.0135, 0.2898, 0.1367]], "relaxed_in": "r²SCAN", "starting_structure": "a calculated one from the Materials Project"}, "values": {"host_band_gap_eV": 5.67, "stable_charges": [2, 0, -2], "further_charges_may_be_stable": true, "transition_levels": [{"charges": "+2/0", "above_valence_band_eV": 0.9, "below_conduction_band_eV": 4.77}, {"charges": "0/-2", "above_valence_band_eV": 1.98, "below_conduction_band_eV": 3.69}], "formation_energy_with_fermi_level_at_valence_band_top_eV": {"+2": 0.49, "+1": 1.62, "0": 2.29, "-1": 4.33, "-2": 6.24}, "formation_energy_with_fermi_level_in_mid_gap_eV": 0.58, "growth_for_these_energies": {"favours_the_defect": "most", "chemical_potentials_from_elements_at_0_K_eV": {"O": -1.1}, "in_equilibrium_with": ["O₂ gas at 1000 K and 1 bar"]}, "opposite_growth": {"chemical_potentials_from_elements_at_0_K_eV": {"O": -5.44}, "in_equilibrium_with": ["solid SrZrO₃ from the Materials Project", "solid ZrO (structure by analogy)"], "adds_to_formation_energy_eV": 4.34}}, "ground_state": {"method": "r²SCAN", "program": "our DFT code", "energy_above_hull_meV_per_atom": 0, "magnetic_order": "none"}, "notes_on_the_results": {"notes": ["Aligned by the mean electrostatic potential, HSE06's valence-band top lies 0.72 eV below r²SCAN's, and its conduction-band bottom 0.38 eV above r²SCAN's, whose gap is 4.57 eV with the supercell's settings. Unless it is said below, a deep level stays put while those edges move, so its depth changes by that edge's shift.", "The formation energies and levels are from single points in our DFT code with r²SCAN, at the same k-point, on the structures that VASP relaxed: the perfect cell's and the defect's at charges of +2, +1, 0, −1 and −2. The elements' energies are our DFT code's too, as the chemical potentials are. The structures, the spins, the orbitals that decide which states count and the relaxation that follows a capture are VASP's. So are r²SCAN's own gap and band edges above.", "The level (+2/0) takes more than one electron at once (negative U), and there the charge +1 lies 0.23 eV higher. The level (0/−2) takes more than one electron at once, but there the charge −1 lies 0.06 eV higher, so near that a negative U isn't shown.", "At a charge of −2, it has 8 O at 2.31 to 2.51 Å and 6 Zr at 2.33 to 2.36 Å. At a charge of 0, it has 1 O at 1.48 Å. At a charge of +2, it has 2 O at 1.48 Å.", "From its element at 0 K, whatever else that would form, it costs 1.10 eV less.", "At a charge of 0 the defect can capture an electron from the conduction-band bottom, which frees 3.63 eV. Its luminescence isn't settled, since with the atoms held the charge of −1 didn't stay on the defect, so these numbers are only for information. The atoms then rearrange, by 16.9 amu^½ Å in mass-weighted distance, and give 3.67 eV to phonons, which is more than that, so it gives off no light. Of that relaxation, 0.19 eV is the correction for the cell's size, mostly for the ions' polarisation beyond it. The motion and its forces are only those within the cell. An atom moves by 1.5 Å or more, so that distance is too long if a like site lies nearer. By the forces that set off that motion, the phonons' mean energy is 5 meV, and so the Huang–Rhys factor is 756. The two states' parabolas cross 0.00 eV up, which is the classical barrier to capture without light. Any error in HSE06's gap passes into these energies. This capture is at the level (0/−1), 2.04 eV above the valence-band top and 3.63 eV below the conduction-band bottom. That isn't among the levels above, since the state at a charge of −1 misses being stable by 0.06 eV where it comes nearest. In that state, with one unpaired electron and 90% of the atoms' spin on three O, it has 8 O at 2.16 to 2.51 Å and 6 Zr at 2.40 Å.", "O₂ is taken as no richer than at 1000 K and 1 bar, and all else is at 0 K. With the Fermi level less than 2.55 eV below the conduction-band bottom its energy is below zero, so it would form until it had pushed the Fermi level back.", "Each charge's spin was chosen at a k-point that splits degenerate levels, and in PBEsol unless another came close there, so a higher one may be the true one. Only its likeliest places were calculated, so a lower one may have been missed. Only the nearest neighbours are listed, so longer bonds may be left out. HSE06 often makes so wide a gap too narrow, by a few tenths of an eV or, in the widest, by over 2 eV, so levels may lie further from one edge or both than is given, and one just inside the true gap may be missed. The edges' error also passes into the formation energies of charged states, and of those with a shallow or localised carrier."]}, "run_times": {"this_property": ["Our DFT code, r²SCAN single point (25 atoms, 32 k-points): 5 s on 4 vCPUs (AMD EPYC 9R45).", "Our DFT code, HSE06 single point with band energies (25 atoms, 25 k-points, bands at 3 k-points): 96 s on 16 vCPUs (AMD EPYC).", "Our DFT code, r²SCAN single point with band energies (25 atoms, 81 k-points, bands at 4 k-points): 15 s on 4 vCPUs (Intel Xeon 6975P-C).", "Our DFT code, r²SCAN DFPT Γ-point phonons, permittivity and Born charges with their ground state (25 atoms, 32 k-points, further k-points of its own for the field's response): 51 s on 16 vCPUs (AMD EPYC).", "pydefect, finite-size charge corrections, 18 runs: 2 to 3 s each on 4 vCPUs, summing to 38 s.", "Our DFT code, r²SCAN single point, 6 runs (1 k-point): from 10 s (75 atoms) to 42 s (76 atoms, spin-polarised, charged cell) on 4 vCPUs (Intel Xeon), summing to 2.8 min.", "Its runs, timed or not, include those on the perfect crystal, and any on an element, but not those behind its hull of competing phases."]}}